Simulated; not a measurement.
{"formula": "Cr2MoF8", "space_group": "C2/m", "property": "shifts of the vibrations at Γ with pressure", "method": {"name": "harmonic modes at Γ, from force constants by displacements in r²SCAN+U, in cells with 2% less and more volume, with the shape and atoms relaxed, in the same magnetic order", "program": "The DFT code, with our own scripts for the modes and their slopes", "known_error": "In our only test on a metal, Sb, the slope was nearly twice the measured one, while in 14 insulators without moments, half of 62 measured slopes, all under 10 cm⁻¹ per GPa, were met within 0.4."}, "notes": ["A Grüneisen parameter is −d ln ν/d ln V, and a slope is that times the frequency over the bulk modulus, both at zero pressure and 0 K.", "In our tests, two codes' Grüneisen parameters differed by up to 0.15 for lines above 170 cm⁻¹, and mostly by up to 0.4 for those from 90 to 150, and none under 90 was compared. For a line near 90 cm⁻¹ that pressure softens fast, they were −5.9 and −4.4.", "In our tests on 20 non-magnetic metals in r²SCAN, 1.5 times the k-points along each axis changed the highest line's Grüneisen parameter by 3% or less in 18, and by 10 and 14% in the other two.", "The cell's angles change too, so the axes' changes needn't add up to the volume's.", "The k-points can move a metal's low modes far: in our tests a denser mesh raised one by half in one metal, and made a large imaginary one real in another.", "Wavevectors q are in the reciprocal axes of the conventional cell.", "The remaining notes are on the crystal's structure and ground state.", "r²SCAN+U can choose the wrong magnetic order, or give one to a crystal that really has none."], "caution": "Some of these results are doubtful; see the notes after them.", "values": {"highest_mode_slope_cm-1_per_GPa": 7.8, "highest_mode_gruneisen_parameter": 0.89, "least_gruneisen_parameter_of_modes_from_50_cm-1": -1.3, "modes": [{"frequency_cm-1": 91, "symmetry": "Bg", "allowed_in": "Raman", "gruneisen_parameter": -0.2, "slope_cm-1_per_GPa": -0.3, "kinetic_energy_and_motion": "F 100%"}, {"frequency_cm-1": 126, "symmetry": "Ag", "allowed_in": "Raman", "gruneisen_parameter": -1.3, "slope_cm-1_per_GPa": -2.2, "kinetic_energy_and_motion": "F 86%"}, {"frequency_cm-1": 133, "symmetry": "Bu", "allowed_in": "infrared", "gruneisen_parameter": -0.4, "slope_cm-1_per_GPa": -0.7, "kinetic_energy_and_motion": "Cr 42%, Mo 32%, F 26%"}, {"frequency_cm-1": 155, "symmetry": "Bg", "allowed_in": "Raman", "gruneisen_parameter": 1.6, "slope_cm-1_per_GPa": 3.5, "kinetic_energy_and_motion": "F 62%, Cr 38%"}, {"frequency_cm-1": 161, "symmetry": "Au", "allowed_in": "infrared", "gruneisen_parameter": -0.6, "slope_cm-1_per_GPa": -1.2, "kinetic_energy_and_motion": "F 84%"}, {"frequency_cm-1": 194, "symmetry": "Bu", "allowed_in": "infrared", "gruneisen_parameter": -0.16, "slope_cm-1_per_GPa": -0.4, "kinetic_energy_and_motion": "F 65%, Cr 21%"}, {"frequency_cm-1": 197, "symmetry": "Ag", "allowed_in": "Raman", "gruneisen_parameter": 0.81, "slope_cm-1_per_GPa": 2.2, "kinetic_energy_and_motion": "Cr 76%, F 24%"}, {"frequency_cm-1": 199, "symmetry": "Bg", "allowed_in": "Raman", "gruneisen_parameter": -0.62, "slope_cm-1_per_GPa": -1.7, "kinetic_energy_and_motion": "F 98%"}, {"frequency_cm-1": 205, "symmetry": "Au", "allowed_in": "infrared", "gruneisen_parameter": 0.26, "slope_cm-1_per_GPa": 0.7, "kinetic_energy_and_motion": "F 87%"}, {"frequency_cm-1": 222, "symmetry": "Au", "allowed_in": "infrared", "gruneisen_parameter": 0.13, "slope_cm-1_per_GPa": 0.4, "kinetic_energy_and_motion": "F 86%"}, {"frequency_cm-1": 234, "symmetry": "Bu", "allowed_in": "infrared", "gruneisen_parameter": 0.38, "slope_cm-1_per_GPa": 1.2, "kinetic_energy_and_motion": "F 69%, Mo 28%"}, {"frequency_cm-1": 245, "symmetry": "Bg", "allowed_in": "Raman", "gruneisen_parameter": -0.26, "slope_cm-1_per_GPa": -0.9, "kinetic_energy_and_motion": "F 97%"}, {"frequency_cm-1": 258, "symmetry": "Ag", "allowed_in": "Raman", "gruneisen_parameter": 0.34, "slope_cm-1_per_GPa": 1.2, "kinetic_energy_and_motion": "F 95%"}, {"frequency_cm-1": 264, "symmetry": "Ag", "allowed_in": "Raman", "gruneisen_parameter": 0.72, "slope_cm-1_per_GPa": 2.6, "kinetic_energy_and_motion": "F 61%, Cr 39%"}, {"frequency_cm-1": 298, "symmetry": "Au", "allowed_in": "infrared", "gruneisen_parameter": 0.1, "slope_cm-1_per_GPa": 0.4, "kinetic_energy_and_motion": "F 95%"}, {"frequency_cm-1": 300, "symmetry": "Bu", "allowed_in": "infrared", "gruneisen_parameter": 3.35, "slope_cm-1_per_GPa": 13.8, "kinetic_energy_and_motion": "F 74%, Cr 24%; stretches Cr–F"}, {"frequency_cm-1": 317, "symmetry": "Bu", "allowed_in": "infrared", "gruneisen_parameter": 0.74, "slope_cm-1_per_GPa": 3.2, "kinetic_energy_and_motion": "F 73%, Mo 21%"}, {"frequency_cm-1": 331, "symmetry": "Ag", "allowed_in": "Raman", "gruneisen_parameter": 2.23, "slope_cm-1_per_GPa": 10.1, "kinetic_energy_and_motion": "F 83%, Cr 17%; stretches Cr–F"}, {"frequency_cm-1": 338, "symmetry": "Bu", "allowed_in": "infrared", "gruneisen_parameter": 0.98, "slope_cm-1_per_GPa": 4.5, "kinetic_energy_and_motion": "F 82%, Mo 17%"}, {"frequency_cm-1": 346, "symmetry": "Bg", "allowed_in": "Raman", "gruneisen_parameter": 0.85, "slope_cm-1_per_GPa": 4.1, "kinetic_energy_and_motion": "F 69%, Cr 31%"}, {"frequency_cm-1": 352, "symmetry": "Ag", "allowed_in": "Raman", "gruneisen_parameter": 1.27, "slope_cm-1_per_GPa": 6.1, "kinetic_energy_and_motion": "F 91%"}, {"frequency_cm-1": 391, "symmetry": "Au", "allowed_in": "infrared", "gruneisen_parameter": 0.54, "slope_cm-1_per_GPa": 2.9, "kinetic_energy_and_motion": "F 35%, Mo 34%, Cr 32%"}, {"frequency_cm-1": 408, "symmetry": "Ag", "allowed_in": "Raman", "gruneisen_parameter": 0.32, "slope_cm-1_per_GPa": 1.8, "kinetic_energy_and_motion": "F 78%, Cr 22%; stretches Cr–F"}, {"frequency_cm-1": 423, "symmetry": "Bu", "allowed_in": "infrared", "gruneisen_parameter": 0.53, "slope_cm-1_per_GPa": 3.1, "kinetic_energy_and_motion": "F 55%, Cr 29%, Mo 16%; stretches Cr–F"}, {"frequency_cm-1": 484, "symmetry": "Bu", "allowed_in": "infrared", "gruneisen_parameter": 1.14, "slope_cm-1_per_GPa": 7.6, "kinetic_energy_and_motion": "F 90%; stretches Cr–F"}, {"frequency_cm-1": 507, "symmetry": "Au", "allowed_in": "infrared", "gruneisen_parameter": 1.24, "slope_cm-1_per_GPa": 8.7, "kinetic_energy_and_motion": "F 70%, Cr 27%; stretches Cr–F"}, {"frequency_cm-1": 522, "symmetry": "Ag", "allowed_in": "Raman", "gruneisen_parameter": 1.04, "slope_cm-1_per_GPa": 7.5, "kinetic_energy_and_motion": "F 90%; stretches Cr–F"}, {"frequency_cm-1": 528, "symmetry": "Bu", "allowed_in": "infrared", "gruneisen_parameter": 1.4, "slope_cm-1_per_GPa": 10.2, "kinetic_energy_and_motion": "F 79%; stretches Cr–F"}, {"frequency_cm-1": 532, "symmetry": "Bg", "allowed_in": "Raman", "gruneisen_parameter": 1.14, "slope_cm-1_per_GPa": 8.3, "kinetic_energy_and_motion": "F 75%, Cr 25%; stretches Cr–F"}, {"frequency_cm-1": 631, "symmetry": "Ag", "allowed_in": "Raman", "gruneisen_parameter": 0.89, "slope_cm-1_per_GPa": 7.8, "kinetic_energy_and_motion": "F 93%; stretches Cr–F"}], "bulk_modulus_GPa": 73, "percent_change_of_axes_for_1_percent_of_volume": {"a": 0.45, "b": 0.18, "c": 0.35}}, "structure": {"cell": {"a": 9.455, "b": 6.866, "c": 4.289, "beta": 91.69}, "sites": [["Cr", "4i", 0.3804, 0, 0.7473], ["Mo", "2a", 0, 0, 0], ["F", "4i", 0.1783, 0, 0.7389], ["F", "4i", 0.4091, 0, 0.2487], ["F", "8j", 0.1079, 0.2192, 0.2389]], "relaxed_in": "r²SCAN+U (U = 1 eV on Cr and 2.7 eV on Mo)", "starting_structure": "a calculated one from the Alexandria database"}, "ground_state": {"method": "r²SCAN+U", "program": "dft", "energy_above_hull_meV_per_atom": 96, "magnetic_order": "ferrimagnetic"}, "notes_on_the_results": {"notes": ["If it's really a metal, free electrons largely hide the infrared lines.", "Its harmonic spectrum, by frozen waves, has a mode of 261i cm⁻¹ at q = (1/2, 1/2, 1/2), so the crystal may distort at 0 K, and all of this is for the undistorted structure. r²SCAN can invent an imaginary mode in a magnetic metal: in our test it gave a stable ferromagnet (hcp Co) a large one, in two programs.", "The remaining notes are on the crystal's structure and ground state.", "The lowest calculated mixture of competing phases rests on the fitted energy of Mo, with which that metal's compounds are usually off by 0.1 eV for each of its atoms, and seldom by over 0.3. Alloys and other metal-rich compounds of Mo are left out in r²SCAN+U, and one of them might lower the mixture.", "The ground state's Fermi level lies about 0.8 eV above a gap of about 1.2 eV, with 1 electron between them for every 11 atoms, and about 0.6 eV below a gap of about 0.7 eV, with 1 hole between them for every 11 atoms.", "The crystal comes out as a metal with its U, which suits insulators: a U favours moments, and an order of charges or orbitals that would open a gap can be missed."]}, "run_times": {"this_property": ["r²SCAN+U relaxation in a fixed cell, 9 runs (11 atoms, 686 k-points, spin-polarised): from 34 s (2 steps) to 56 s (4 steps) on 16 vCPUs (AMD EPYC), summing to 6.8 min.", "r²SCAN+U finite-difference Γ-point phonons with their ground state, 3 runs (11 atoms, 686 k-points, spin-polarised): 27 to 34 min each on 16 vCPUs (Intel Xeon), summing to 92 min.", "Together these used 26 vCPU-hours."]}}